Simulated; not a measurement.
{"formula": "Ag2Zn3F8", "space_group": "C2/m", "property": "point defect", "of": {"defect": "interstitial Ag"}, "method": {"name": "r²SCAN supercell at one k-point, searched from several starting structures in PBEsol, relaxed in VASP, given its energies by single points in our DFT code, corrected for its size, and set against HSE06's band edges", "program": "VASP 6.6.1 for the supercells' structures, with our DFT code for their energies, our DFT code for the band edges and the permittivity, and pydefect 0.10.1 for the correction", "known_error": "This sort of defect wasn't checked systematically, but donors' levels deeper than 0.1 eV were 0.4 eV from measured ones on average, and anion vacancies' 0.6 eV; formation energies were 0.5 eV off for Schottky and Frenkel pairs, nearly all in halides, and a like calculation of neutral oxygen vacancies was 0.8 eV off. All those tests but the oxygen vacancies' had VASP's energies for the supercells, and not our DFT code's. The cells weren't relaxed again in our DFT code, which would usually change the energies only slightly."}, "notes": ["Charges from +3 to −1 were calculated, in a supercell of 78 atoms whose images lie 10.6 Å apart. There, at one mean-value k-point, away from Γ, VASP relaxed ten defect structures with PBEsol, and then, with r²SCAN, the best at each charge that the defect held. A relaxation stops, often at its first step in the second functional, once it is predicted to gain under 4 meV more in the first or 8 meV in the second, and that gain is counted. One that runs out of steps may have up to 50 meV left. The size correction (after Kumagai and Oba) uses a static permittivity of 6.9 to 8.3 by axis.", "Where Ag has a partly filled d or f shell, its levels are less sure, since r²SCAN misplaces such a shell.", "Only its likeliest places were calculated, so a lower one may have been missed. Only the nearest neighbours are listed, so longer bonds may be left out. HSE06 often makes so wide a gap too narrow, by a few tenths of an eV or, in the widest, by over 2 eV, so levels may lie further from one edge or both than is given, and one just inside the true gap may be missed. The edges' error also passes into the formation energies of charged states, and of those with a shallow or localised carrier.", "The remaining notes are on the crystal's structure and ground state.", "r²SCAN puts Cu's and Ag's filled d levels too high, so such a compound's gap is typically 1 to 2 eV too narrow, and can close."], "caution": "Some of these results are doubtful; see the notes after them.", "structure": {"cell": {"a": 10.942, "b": 6.244, "c": 5.277, "beta": 92.03}, "sites": [["Ag", "4i", 0.2786, 0, 0.9839], ["Zn", "2a", 0, 0, 0], ["Zn", "4h", 0, 0.2585, 0.5], ["F", "4i", 0.0974, 0, 0.6749], ["F", "4i", 0.3969, 0, 0.3633], ["F", "8j", 0.0988, 0.223, 0.1886]], "relaxed_in": "r²SCAN", "starting_structure": "a calculated one from the Alexandria database"}, "values": {"host_band_gap_eV": 3.6, "stable_charges": null, "transition_levels": [{"charges": "+1/0", "above_valence_band_eV": null, "below_conduction_band_eV": null}], "formation_energy_with_fermi_level_at_valence_band_top_eV": {"+1": -1.43, "0": null}, "formation_energy_with_fermi_level_in_mid_gap_eV": 0.37, "growth_for_these_energies": {"favours_the_defect": "most", "chemical_potentials_from_elements_at_0_K_eV": {"Ag": -0.17}, "in_equilibrium_with": ["the phases into which the crystal would decompose, in its place", "solid ZnF₂ from the Materials Project", "solid AgZnF₃ (structure by analogy)", "solid Ag₂F from the Materials Project"]}, "opposite_growth": {"chemical_potentials_from_elements_at_0_K_eV": {"Ag": -0.75}, "in_equilibrium_with": ["the phases into which the crystal would decompose, in its place", "solid ZnF₂ from the Materials Project", "solid AgZnF₃ (structure by analogy)", "solid AgF₂ from the Materials Project"], "adds_to_formation_energy_eV": 0.58}}, "ground_state": {"method": "r²SCAN", "program": "our DFT code", "energy_above_hull_meV_per_atom": 57, "magnetic_order": "none"}, "notes_on_the_results": {"notes": ["Aligned by the mean electrostatic potential, HSE06's valence-band top lies 1.08 eV below r²SCAN's, and its conduction-band bottom 0.55 eV above r²SCAN's, whose gap is 1.97 eV with the supercell's settings. Unless it is said below, a deep level stays put while those edges move, so its depth changes by that edge's shift.", "The formation energies and levels are from single points in our DFT code with r²SCAN, at the same k-point, on the structures that VASP relaxed: the perfect cell's and the defect's at charges of +1, 0 and −1. The elements' energies are our DFT code's too, as the chemical potentials are. The structures, the spins, the orbitals that decide which states count and the trapped electron's binding are VASP's. So are r²SCAN's own gap and band edges above.", "The level (+1/0) isn't settled: at a charge of 0, the search for a trapped electron found only one that has at most a quarter of its orbital on any one atom, and whose depth this method can't give. Such a carrier can still be a small polaron that one atom shares with its neighbours. By r²SCAN or r²SCAN+rVV10, with the self-interaction taken out, most that we examined had over two thirds of their orbital on seven atoms. Whatever that state's energy, the charges +1 and −1 cross 3.10 eV above the valence-band top and 0.50 eV below the conduction-band bottom, so the donor level is at least that deep.", "At a charge of +1, it has 6 F at 2.42 to 2.49 Å. At a charge of −1, it has 6 F at 2.62 to 2.74 Å and 4 Ag at 2.80 to 2.91 Å.", "These energies put the crystal 57 meV per atom above its competing phases of other formulas, so it is taken as level with them, which narrows the chemical potentials' range or fixes them. From its element at 0 K, whatever else that would form, it costs 0.17 eV less.", "These further numbers aren't settled. A state at a charge of 0 isn't counted, since a carrier might trap itself more deeply. If it is counted, then by r²SCAN's own states, at +1, 0 and −1, (+1/0) lies 0.58 eV below the conduction-band bottom, and (0/−1) lies 0.42 eV below the conduction-band bottom. At a charge of 0 the search for a trapped electron found one that is bound by 0.91 eV, but only 21% of it lies on its leading atom. The distortion that traps the electron costs 0.89 eV, so that its light would peak at 1.79 eV.", "Whether a charge more negative than 0 is stable isn't known, since that turns on an energy that this method can't give.", "These numbers aren't settled, and are only for information. The charges that came out stable are +1 and −1. With the Fermi level at the valence-band top, the formation energy came out at 2.05 eV or less at a charge of 0 and 4.77 eV at −1. A bound isn't a run's energy, but that of the next charge with a weakly bound carrier added. Counted from the valence-band top, the runs put the level (+1/−1) at 3.10 eV.", "F₂ is taken as no richer than at 1000 K and 1 bar, and all else is at 0 K. With the Fermi level less than 1.43 eV above the valence-band top its energy is below zero, so it would form until it had pushed the Fermi level back. No growth is in equilibrium with so unstable a crystal. Its own atoms' chemical potentials are on average 0.06 eV higher than those that are used, and one element's may be many times that, which would shift the formation energies, but not the levels."]}, "run_times": {"this_property": ["Our DFT code, r²SCAN single point (13 atoms, 50 k-points): 7 s on 4 vCPUs (Intel Xeon).", "Our DFT code, HSE06 single point (13 atoms, 50 k-points): 31 s on 16 vCPUs (AMD EPYC).", "Our DFT code, r²SCAN single point with band energies (13 atoms, 135 k-points, bands at 4 k-points): 11 s on 4 vCPUs (Intel Xeon).", "Our DFT code, r²SCAN DFPT Γ-point phonons, permittivity and Born charges with their ground state (13 atoms, 90 k-points, further k-points of its own for the field's response): 63 s on 16 vCPUs (Intel Xeon).", "pydefect, finite-size charge corrections, 18 runs: 2 to 4 s each on 4 vCPUs, summing to 46 s.", "Our DFT code, r²SCAN single point, 4 runs (1 k-point): from 11 s (78 atoms) to 63 s (79 atoms, charged cell) on 4 vCPUs (Intel Xeon), summing to 3.1 min.", "Its runs, timed or not, include those on the perfect crystal, and any on an element, but not those behind its hull of competing phases."]}}